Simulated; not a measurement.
{"formula": "BaBi(PO4)2", "space_group": "P-3", "property": "refractive index and optical absorption", "method": {"name": "r²SCAN by independent particles, moved to HSE06's gap, without excitons, local fields, phonons or spin–orbit coupling", "program": "dft", "known_error": "We have no test on magnets, and in our tests on 54 other crystals with direct gaps over 1.2 eV, it missed the refractive index measured below the gap by 3% on average."}, "notes": ["The onsets share the error of HSE06's gap. We have no test on such magnets, and in our tests on 44 magnetic insulators of 3d metals HSE06 missed the measured gap by 0.7 eV on average.", "The remaining notes are on the crystal's structure and ground state.", "r²SCAN can choose the wrong magnetic order, or give one to a crystal that really has none."], "caution": "Some of these results are doubtful; see the notes after them.", "structure": {"cell": {"a": 5.018, "c": 8.074}, "sites": [["Ba", "1a", 0, 0, 0], ["Bi", "1b", 0, 0, 0.5], ["P", "2d", "1/3", "2/3", 0.2559], ["O", "2d", "1/3", "2/3", 0.0682], ["O", "6g", 0.056, 0.3611, 0.3176]], "relaxed_in": "r²SCAN", "starting_structure": "a calculated one from the Alexandria database"}, "values": {"refractive_index_at_long_wavelengths": 2.16, "electronic_permittivity": 4.67, "refractive_index_at_589_nm": 2.92, "refractive_index_at_589_nm_by_polarisation": {"across c": 2.73, "along c": 3.3}, "birefringence_at_long_wavelengths": 0.301, "birefringence_at_589_nm": 0.573, "abbe_number": null, "onset_of_direct_absorption_at_1_per_μm_eV": 1.13, "onset_above_band_gap_eV": 0.08, "onset_of_direct_absorption_at_10_per_μm_eV": 1.13, "direct_absorption_at_589_nm_per_μm": 35, "efficiency_of_an_ideal_solar_cell_0.5_μm_thick_by_direct_absorption_percent": 17.7}, "ground_state": {"method": "r²SCAN", "program": "dft", "energy_above_hull_meV_per_atom": 92, "magnetic_order": "antiferromagnetic"}, "notes_on_the_results": {"notes": ["Every transition is moved up by 0.65 eV, which makes the least direct gap 1.13 eV, as in HSE06. The band gap in HSE06 is 1.05 eV, and without phonons nothing is absorbed between the two.", "The transition across r²SCAN's least direct gap is weak: its Kane energy 2|p|²/m is 0.04 eV, as a mean over polarisations (0.00 across c and 0.11 along c). No transition at that point up to 3.0 eV higher has a mean Kane energy of 1 eV.", "Up to 8 eV, the mean ε₂, smoothed by 0.1 eV, has 6 peaks, of which the lowest in energy and the most prominent are 2.1 at 1.2 eV, 7.6 at 2.1 eV, 1.9 at 3.6 eV and 3.2 at 7.5 eV.", "Light of 589 nm lies above the direct gap, so the index there is the real part of a complex one, which we haven't tested and which can change fast with the wavelength. The mean index doesn't rise from 656 nm to 486, where it is 2.95 and 0.72, so it has no Abbe number.", "The mean indices, the absorption, its onsets and the efficiency are from n and k averaged over the three principal polarisations, whose permittivities are the eigenvalues of the complex tensor. The electronic permittivity is the mean of those eigenvalues in the static limit, and so needn't be the mean index squared. At 589 nm the three polarisations have indices of 2.73, 2.73 and 3.30, and coefficients 4πk/λ of 12, 12 and 80 per μm. Where the polarisations differ much, a real film or powder can be far from their mean, depending on its grains' size and orientation. Strong transitions at lower photon energies push at least one polarisation's ε₁ near or below zero there. Local fields and those transitions' lifetimes would move and weaken that resonance, so the values at this wavelength are only rough.", "Sunlight (AM1.5G) offers 45.7 mA/cm² above the band gap of 1.05 eV, of which a film 500 nm thick on a mirror, with no reflection at its front, absorbs 25.9 by direct transitions. With only the radiative loss of a perfect absorber with that gap, a film's efficiency would be 17.7%. That is as uncertain as the absorption near the edge.", "The shift exceeds the gap that it corrects, so the strength of the absorption near the edge is uncertain. Where that absorption is strong, the index is uncertain too, even at long wavelengths. In a magnet one shift for all transitions is crude, and those within an ion's own shell, which colour many such crystals, are missing. Local fields, which are strong in a molecule or a molecular ion, would lower the index most along its bonds, and can halve the birefringence. If p, d or f levels of Bi form a band edge, spin–orbit coupling mixes them, which can brighten a weak or forbidden transition, though not one that parity forbids.", "The remaining notes are on the crystal's structure and ground state.", "Each spin is spread over several atoms or lies between them. The spin density's absolute value adds up to 1.12 μB per formula unit, and the moments within atomic spheres, without their signs, to 0.79. The state that counts as parallel spins has a net moment of 1.00 μB per formula unit.", "In r²SCAN, a gap as narrow as this crystal's is often half the real one, or less.", "By the formula's charges, its Bi has a partly filled s shell, so in the real crystal those ions may split into two valences, and have no moments. In our tests the lowest forms of BaBiO₃, SrBiO₃ and BiO₂ had two Bi sites and no moments."]}, "run_times": {"this_property": ["HSE06 single point with band energies (24 atoms, 32 k-points, bands at 2 k-points, spin-polarised): 5.0 min on 16 vCPUs (Intel Xeon).", "r²SCAN single point with independent-particle optics, 2 runs (24 atoms, 144 k-points, spin-polarised): 1.9 min (1 k-point for the optics, 38 empty bands) and 46 min (85 empty bands, k·p interpolation between the k-points) on 4 vCPUs (Intel Xeon).", "Together these used 4.5 vCPU-hours."]}}